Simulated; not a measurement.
{"formula": "Zn2TeSe", "space_group": "P-4m2", "property": "point defect", "of": {"defect": "interstitial H"}, "method": {"name": "DD-RSH-CAM supercell at one k-point, with the atoms held where r²SCAN+rVV10 left them after a search in PBEsol, and corrected for its size", "program": "VASP 6.6.1, with our DFT code for the band gap and the permittivities, and pydefect 0.10.1 for the correction", "known_error": "Hydrogen's levels were 0.13 eV from measured ones on average in eight semiconductors."}, "notes": ["Charges from +1 to −1 were calculated, in a supercell of 48 atoms whose images lie 11.0 Å apart. There, at one mean-value k-point, away from Γ, VASP relaxed eleven defect structures with PBEsol, and then, with r²SCAN+rVV10, the best at each charge that the defect held. A relaxation stops, often at its first step in the second functional, once it is predicted to gain under 4 meV more in the first or 8 meV in the second, and that gain is counted. One that runs out of steps may have up to 50 meV left. The size correction (after Kumagai and Oba) uses a static permittivity of 9.9 to 10.1 by axis.", "VASP then ran DD-RSH-CAM on four of the defect's structures and on the perfect cell, with the atoms held. Those are the states that were stable in r²SCAN or might become so, and the hybrid hasn't tested any other charge. The valence-band top is the perfect cell's highest level, moved by r²SCAN's step from its k-point to the true top, and the gap of 2.4 eV is DD-RSH-CAM's by our DFT code. These values leave out spin–orbit coupling, which narrows the ground state's gap by 0.23 eV. DD-RSH-CAM's share of exact exchange falls from 100% at short range to 14% at long range, which is the inverse of the crystal's electronic permittivity, and is half way between at 0.4 Å.", "Only its likeliest places were calculated, so a lower one may have been missed. Only the nearest neighbours are listed, so longer bonds may be left out.", "The remaining notes are on the crystal's structure and ground state.", "The gap in r²SCAN+rVV10 is typically 20 to 30% too narrow, by our tests.", "With spin–orbit coupling a gap in r²SCAN+rVV10 is usually too narrow, so it needn't be nearer the real one than the gap without."], "caution": "The crystal's structure or ground state is in some doubt; see the notes after the results.", "structure": {"cell": {"a": 4.152, "c": 5.847}, "sites": [["Zn", "2g", 0, 0.5, 0.2686], ["Te", "1a", 0, 0, 0], ["Se", "1c", 0.5, 0.5, 0.5]], "relaxed_in": "r²SCAN+rVV10", "starting_structure": "an ordered model of a disordered alloy, made by putting other elements into a structure from the Materials Project or the Crystallography Open Database and relaxing it with the learned potential PET-OMat"}, "values": {"host_band_gap_eV": 2.43, "stable_charges": [1, -1], "transition_levels": [{"charges": "+1/-1", "above_valence_band_eV": 1.45, "below_conduction_band_eV": 0.98}]}, "ground_state": {"method": "r²SCAN+rVV10", "program": "our DFT code", "energy_above_hull_meV_per_atom": 25, "magnetic_order": "none"}, "repeats": [{"of": "the study of a defect in DD-RSH-CAM", "report": ["Our DFT code repeated one DD-RSH-CAM run for each charge that counts, on the structure that was picked from VASP's runs, with its own PAW files. Counting from the valence-band top, it has (+1/−1) at 1.42 eV (1.45 eV). VASP's values are in brackets. The gap, the step from the supercell's k-point to the true valence-band top and the permittivity weren't repeated. Our DFT code's orbitals weren't examined, so VASP's runs decide which states count."], "run_times": {"this_calculation": ["Our DFT code, DD-RSH-CAM single point, 4 runs (1 k-point): from 4.2 min (48 atoms) to 10 min (49 atoms, spin-polarised) on 16 vCPUs (AMD EPYC), summing to 23 min.", "pydefect, finite-size charge corrections, 2 runs: 2 s each on 4 vCPUs (Intel Xeon).", "Our DFT code, r²SCAN+rVV10 single point with band energies (4 atoms, 245 k-points, bands at 26 k-points): 8 s on 4 vCPUs (AMD EPYC).", "Together these used 6.3 vCPU-hours."]}}], "notes_on_the_results": {"notes": ["As the Fermi level rises through the gap, the defect's charge goes from +1 to −1. (+1/−1) lies 1.45 eV above the valence-band top and 0.98 eV below the conduction-band bottom. It takes more than one electron at once (negative U), and there the charge 0 lies 0.75 eV higher.", "Counting from the valence-band top, the study from r²SCAN+rVV10's energies, in HSE06's gap of 2.0 eV, has (+1/−1) at 1.13 eV. That puts (+1/−1) 0.85 eV below HSE06's conduction-band bottom.", "At a charge of +1, it has 1 Se at 1.49 Å, and one Zn atom has moved 0.8 Å away from it. At a charge of −1, it has 2 Zn at 1.76 Å.", "The remaining notes are on the crystal's structure and ground state.", "Another structure of this formula, one from Alexandria in space group I-42d, lies 11 meV per atom below the crystal."]}, "run_times": {"this_property": ["Our DFT code, r²SCAN DFPT permittivity and Born charges with their ground state (4 atoms, 216 k-points, 1,000-point k-mesh for the density and further k-points of its own for the field's response): 64 s on 4 vCPUs (AMD EPYC).", "Our DFT code, RPA@r²SCAN dielectric matrix at one q-point with its ground state (4 atoms, 4 k-points, 905 empty bands, 150 eV screening cutoff): 8 s on 16 vCPUs (AMD EPYC).", "Our DFT code, DD-RSH-CAM single point (4 atoms, 245 k-points): 20 s on 16 vCPUs (AMD EPYC).", "Our DFT code, DD-RSH-CAM's screened stand-in single point with band energies (4 atoms, 245 k-points, bands at 2 k-points): 50 s on 16 vCPUs (AMD EPYC).", "Our DFT code, r²SCAN single point, 2 runs (4 atoms): 8 s (96 k-points) and 14 s (392 k-points) on 4 vCPUs (Intel Xeon).", "Our DFT code, r²SCAN single point with band energies, 3 runs (4 atoms): from 7 s (96 k-points, bands at 3 k-points) to 19 s (96 k-points, bands at 78 k-points) on 4 vCPUs (Intel Xeon), summing to 35 s.", "Our DFT code, HSE06 single point with band energies (4 atoms, 108 k-points, bands at 1 k-point): 13 s on 16 vCPUs (AMD EPYC).", "Our DFT code, r²SCAN DFPT Γ-point phonons, permittivity and Born charges with their ground state (4 atoms, 150 k-points, 968-point k-mesh for the density and further k-points of its own for the field's response): 1.9 min on 4 vCPUs (Intel Xeon).", "pydefect, finite-size charge corrections, 17 runs: 2 to 3 s each on 4 vCPUs (Intel Xeon), summing to 35 s.", "Its runs, timed or not, include those on the perfect crystal, and the semilocal search for the defect's structures."]}}